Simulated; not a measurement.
{"formula": "Ba6ZnIn5", "space_group": "Cmmm", "property": "Bader charges", "method": {"name": "r²SCAN, with Bader's analysis of the density", "program": "our DFT code", "known_error": "In our tests on over 100 crystals, our DFT code's and VASP's mean charges of an element differed by 0.01 e in the median, and by about 0.3 e at most, in perchlorates, where our DFT code's match a calculation with all the electrons."}, "notes": ["Sites are numbered by element in the order of the structure's list, and are given only where an element's atoms differ by 0.05 e or more.", "A Bader charge is not an oxidation state: in a salt it's usually smaller, and in an alloy it also counts how the atoms share the space.", "Our own script averages the atoms' charges, and gives any maximum of the density on a bond between two like atoms of a non-metal or metalloid to those atoms.", "Electrons between the atoms, as in an electride, count as an atom's unless the density has a maximum there."], "structure": {"cell": {"a": 5.979, "b": 17.969, "c": 8.511}, "sites": [["Ba", "4k", 0, 0, 0.2444], ["Ba", "8n", 0, 0.3364, 0.2487], ["Zn", "2b", 0.5, 0, 0], ["In", "2c", 0.5, 0, 0.5], ["In", "4i", 0, 0.1723, 0], ["In", "4j", 0, 0.1676, 0.5]], "relaxed_in": "r²SCAN", "starting_structure": "a calculated one from the Alexandria database"}, "values": {"mean_charges_e": {"Ba": 1.11, "Zn": -0.91, "In": -1.15}, "charges_of_unlike_sites_e": {"In1": -1.24, "In2": -1.16, "In3": -1.1}, "mean_basin_volumes_Å3": {"Ba": 31.4, "Zn": 38.3, "In": 46.1}}, "ground_state": {"method": "r²SCAN", "program": "our DFT code", "energy_above_hull_meV_per_atom": 59, "magnetic_order": "none"}, "run_times": {"this_property": ["Our DFT code, r²SCAN single point with Bader charges (12 atoms, 192 k-points): 17 s on 16 vCPUs (AMD EPYC)."]}}